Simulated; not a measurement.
{"formula": "ZrCrB4", "space_group": "Cmmm", "property": "magnetocrystalline anisotropy and orbital moments", "method": {"name": "r²SCAN with spin–orbit coupling, in the projected form, by second variation, summed by tetrahedra", "program": "dft", "known_error": "On 20 ferromagnetic metals in our tests, given their measured structures and orders, it had the measured easy direction for 16 and the anisotropy constant within a factor of two for 10, but another order can reverse its sign. r²SCAN has no unique form for spins that can tilt. On 60 random magnets with small cells, in the DFT code but with smearing, older PAW data and coarser k-meshes, the spin–orbit part in its multicollinear form, which we trust less, differed from the projected form's by a median of 21%, and had the other sign for 6. In the projected form, second variation came within 10% of self-consistent runs for 56 of the 58 of those that had both."}, "notes": ["In the calculated order, spins are opposed in all of the Cr–Cr pairs at 2.46 Å and in none at 3.30 Å. The real crystal's pattern can be another.", "The anisotropy is for 0 K, and includes the dipolar energy. We haven't tested the orbital moments against measurements.", "The remaining notes are on the crystal's structure and ground state.", "r²SCAN can give a metal moments that are too large, or that the real one lacks, and can choose the wrong order."], "structure": {"cell": {"a": 7.168, "b": 9.182, "c": 3.299}, "sites": [["Zr", "4i", 0, 0.1985, 0], ["Cr", "4g", 0.3286, 0, 0], ["B", "4h", 0.1211, 0, 0.5], ["B", "4j", 0, 0.4064, 0.5], ["B", "8q", 0.2245, 0.3413, 0.5]], "relaxed_in": "r²SCAN", "starting_structure": "a calculated one, made by putting other elements into a structure from the Materials Project or the Crystallography Open Database and relaxing it with the learned potential PET-OMat"}, "values": {"anisotropy_constant_MJ_per_m3": 0.023, "anisotropy_energy_meV_per_magnetic_atom": 0.0079, "easy_axis": "a", "hard_axis": "b", "direction_is_clear_of_the_k_point_error": true, "orbital_moments_μB": {"spins along a": {"Cr": -0.007}, "spins along c": {"Cr": 0.001}}}, "ground_state": {"method": "r²SCAN", "program": "dft", "energy_above_hull_meV_per_atom": 0, "magnetic_order": "antiferromagnetic"}, "notes_on_the_results": {"notes": ["Spin–orbit coupling is added to the collinear state by second variation. In r²SCAN the spin moments within atomic spheres are Cr ±1.31 μB.", "The easiest direction is a. Spins along c cost 0.0079 meV per magnetic atom more, and along b, the hardest, 0.0252. The barrier between the first two is K = 0.0233 MJ/m³, to within about 0.0069 from the k-points and how they are summed.", "In meV per magnetic atom, the energy along c less that along a is made of +0.0299 from spin–orbit coupling in second variation with smearing, +0.0007 from removing the smearing and −0.0227 from the dipolar fields between the atoms (without a sample's shape). Half the change in each element's spin–orbit energy is Zr −0.0029, Cr +0.0321, B +0.0000. That splits what two elements cause together equally between them, and would add up to the first part if second order were exact.", "Orbital moments are means over a site's atoms, projected on orthogonalised (Löwdin) atomic orbitals, in second variation, and positive where parallel to the atom's spin.", "The dipolar part is summed over the spin density of the run without spin–orbit coupling. It leaves out each atom's field on itself, taking an atom to be all the points that lie nearest to it. With touching spheres as the atoms, it would be −0.0213 meV per magnetic atom, in place of −0.0227.", "In its projected form, r²SCAN sees the spin density only along the direction that is being tested, so a tilt of the spins away from that direction has no exchange field.", "The finest k-mesh has 1,600 points. The directions' energies are summed on it by tetrahedra, which have no smearing but converge more slowly with the k-mesh. The density, the spin and orbital moments and the elements' shares have a Gaussian smearing of 0.1 eV. The PAW data and the cutoff, of 528 eV, are the defaults of the DFT code."]}, "run_times": {"this_property": ["r²SCAN single point (24 atoms, 200 k-points, spin-polarised): 23 s on 8 vCPUs (Intel Xeon).", "NumPy and SciPy, dipolar sum over the spin density: 8 s on 8 vCPUs (Intel Xeon).", "r²SCAN single point with force-theorem magnetic anisotropy, continued from the converged state (24 atoms, 200 k-points, 1,600-point k-mesh for the non-self-consistent bands, spin-polarised): 5.0 min on 8 vCPUs (Intel Xeon).", "Together these used 44 vCPU-minutes."]}}